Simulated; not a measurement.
{"material": "Al0.75Sc0.25N with La on 8.33% of the cation sites, stress-free", "series": ["Wurtzites with 4 La on cation sites, in a cell of 48 formula units, stress-free: the host changes", "Al0.75Sc0.25N with 4 X on cation sites, in a cell of 48 formula units, stress-free: the element X changes", "Al0.75Sc0.25N with n La on cation sites, in a cell of 48 formula units, stress-free: the number n changes"], "method": "Plane-wave PAW DFT in our DFT code, with static nuclei, in a neutral periodic cell of 48 formula units, Al32Sc12La4N48. Structures were searched with the learned potential PET-MAD, which also proposed the steps, and relaxed on r²SCAN+rVV10's forces at the k-point (¼, ¼, ¼). Values in r²SCAN, PBEsol and LDA are each relaxed again in that functional, on its own lattice, and HSE06's are single points on the r²SCAN+rVV10 structures. Energies, gaps and charges are taken on four k-points that include Γ, after a search for lower electronic states, which also tries spin in the main method, and in the others if the gap is narrow. A gap is between the last filled and the first empty level there, a defect's included. The smooth cutoff is centred at 570 eV, or 510 eV in HSE06. The cell's size and c/a are free, and it keeps its hexagonal shape. The cations are in one fixed quasi-random arrangement. Coordinations are Hoppe's effective ones, with their weighted bond lengths. The dopants' and vacancies' sites aren't searched again in the reversed state, so it can differ in energy. Uniform reversal is a climbing elastic band on which the columns of atoms along c are held in step. The atoms are otherwise free. A barrier is its top over the starting state. That top wasn't tested for a second unstable direction, so a lower way may lie beside it. The polarisation is half the charge that a reversal moves along c, by Berry phases. Those phases, and the images' and the reversed state's energies, are at (¼, ¼, ¼). The steepest slope is the field along c at which the band's own path would run downhill throughout. Nothing is relaxed in a field, so it only estimates the intrinsic coercive field. Real films switch by nuclei and moving walls, at lower fields. The free path holds no atoms, and its barrier depends on the cell's size. It was searched with PET-MAD, on which its way between the saddles rests. The other methods have only the saddle that is highest in the main one.", "known_errors": ["The checks against measurements give mean differences, for r²SCAN+rVV10 unless another method is named. Our marks were set beforehand. A value's is in brackets, and changes between compositions or stresses have to be within 50% of their size, with 80% going the right way.", "The polarisation, against the remanent one of AlScN, AlBN, AlYN, AlGdN, GaScN and ZnMgO films: 7% off on 15 values (mark 10%); the changes are 37% off; 6 of 6 go the right way. This met our marks.", "The steepest slope of a uniform reversal's energy against its polarisation, in stress-free cells, against alloy films' coercive fields: 4.0 times as large on 9 values (mark 50%). This missed our marks. In clamped AlScN it's 6 times. Films switch by nuclei and moving walls.", "That slope's relative changes, against those of coercive fields: the changes are 39% off; 12 of 14 go the right way. This met our marks.", "Barriers have no measured values. Other dopants weren't checked, nor the effects of vacancies.", "VASP's r²SCAN+rVV10 differs by 1% on 6 barriers (of 228 meV per formula unit on average).", "In undoped crystals, on 24 barriers (of 409 meV per formula unit on average), the differences from the RPA are 3% for r²SCAN+rVV10, 4% for r²SCAN, 8% for PBEsol, 4% for LDA and 2% for HSE06.", "The free path is searched twice, the second time harder, and the lower sound one is kept. ", "Our DFT code warns that the Berry phases' mesh is coarse, but 2×2×4 k-points changed 7 polarisations by 0.2% at most.", "Another quasi-random arrangement of the dopants changed 12 uniform barriers by 4% on average, and 19 meV per formula unit at most."], "starting_state": {"r²SCAN+rVV10": {"a_A": 3.292, "c_A": 5.093, "c_over_a": 1.547, "mean_u": 0.3932, "least_and_most_buckling_of_a_column_A": [0.2, 0.68], "volume_per_cation_site_A3": 23.9, "by_element": {"Al": {"coordination": 4.0, "bond_A": 1.913, "bader_charge_e": 2.49}, "La": {"coordination": 4.0, "bond_A": 2.324, "bader_charge_e": 1.79}, "Sc": {"coordination": 4.0, "bond_A": 2.093, "bader_charge_e": 1.88}, "N": {"coordination": 3.6, "bond_A": 1.951, "bader_charge_e": -2.28}}}, "gap_eV": {"r²SCAN+rVV10": 2.94, "HSE06": 3.77}}, "uniform_reversal": {"by the layered hexagonal structure": {"motion": "Each buckled layer flattens, and buckles the other way.", "barrier_meV_per_formula_unit": {"r²SCAN+rVV10": 182.1, "r²SCAN": 190.0, "PBEsol": 138.3, "LDA": 136.4, "HSE06": 177.1}, "polarisation_uC_per_cm2": {"r²SCAN+rVV10": 110.8, "r²SCAN": 111.0, "PBEsol": 109.2, "LDA": 110.4}, "steepest_slope_as_a_field_there_and_back_MV_per_cm": {"r²SCAN+rVV10": [22.1, 22.0], "r²SCAN": [23.3, 23.1], "PBEsol": [16.6, 17.0], "LDA": [16.7, 17.0]}, "reversed_state's_energy_meV_per_formula_unit": {"r²SCAN+rVV10": 23.3, "r²SCAN": 22.0, "PBEsol": 20.5, "LDA": 22.8}, "r²SCAN+rVV10": {"anions'_mean_travel_against_the_cations_A": 1.109, "effective_charge_of_an_anion_over_that_travel_e": -2.98, "images": {"charge_switched_uC_per_cm2": [0.0, 6.3, 16.0, 30.3, 51.5, 83.7, 123.6, 153.7, 178.0, 195.0, 207.3, 216.0, 221.7], "energy_meV_per_formula_unit": [0.0, 9.0, 38.6, 84.3, 135.2, 172.1, 182.0, 172.4, 140.5, 97.2, 57.4, 31.5, 23.3], "largest_force_left_eV_per_A": 0.06}}, "top": {"r²SCAN+rVV10": {"a_A": 3.485, "c_A": 4.386, "c_over_a": 1.258, "mean_u": 0.5129, "least_and_most_buckling_of_a_column_A": [-0.07, -0.04], "volume_per_cation_site_A3": 23.07, "by_element": {"Al": {"coordination": 4.3, "bond_A": 1.97, "bader_charge_e": 2.5}, "La": {"coordination": 4.8, "bond_A": 2.344, "bader_charge_e": 1.77}, "Sc": {"coordination": 4.6, "bond_A": 2.118, "bader_charge_e": 1.88}, "N": {"coordination": 4.1, "bond_A": 2.01, "bader_charge_e": -2.28}}}, "gap_eV": {"r²SCAN+rVV10": 1.93, "HSE06": 2.67}}}}, "lowest_free_path_found": {"search": "PET-MAD relaxed 10 paths, towards 1 reversed state. The one that was kept, by its r²SCAN+rVV10 top, began as the route by the layered hexagonal structure, taken by single columns. It has 20 high summits in PET-MAD, of which r²SCAN+rVV10 refined 2.", "barrier_meV_per_formula_unit": {"r²SCAN+rVV10": 59.9, "r²SCAN": 56.8, "PBEsol": 56.6, "LDA": 59.3, "HSE06": 55.8}, "r²SCAN+rVV10": {"barrier_eV_per_cell": 2.88, "barrier_over_the_lowest_uniform_one": 0.33, "columns_at_the_top": {"under a fifth of the way": 9, "on their way": 2, "over four fifths of the way": 13}}, "top": {"r²SCAN+rVV10": {"a_A": 3.312, "c_A": 5.104, "c_over_a": 1.541, "mean_u": 0.5215, "least_and_most_buckling_of_a_column_A": [-0.68, 0.67], "volume_per_cation_site_A3": 24.24, "by_element": {"Al": {"coordination": 3.9, "bond_A": 1.908, "bader_charge_e": 2.49}, "La": {"coordination": 4.0, "bond_A": 2.33, "bader_charge_e": 1.81}, "Sc": {"coordination": 4.0, "bond_A": 2.092, "bader_charge_e": 1.88}, "N": {"coordination": 3.6, "bond_A": 1.946, "bader_charge_e": -2.28}}}, "gap_eV": {"r²SCAN+rVV10": 2.68, "HSE06": 3.54}}}, "changes": {"from": "AlN with Sc on 25% of the cation sites, stress-free", "the barrier to uniform reversal by the layered hexagonal structure, in meV per formula unit": {"r²SCAN+rVV10": 64.7, "r²SCAN": 63.2, "PBEsol": 52.9, "LDA": 56.6, "HSE06": 61.8, "methods_agree_on_the_sign": "yes"}, "the barrier on the lowest free path found, in meV per formula unit": {"r²SCAN+rVV10": -15.3, "r²SCAN": -16.4, "PBEsol": -14.8, "LDA": -14.1, "HSE06": -16.5, "methods_agree_on_the_sign": "yes"}, "the polarisation that reverses by the layered hexagonal structure, in μC/cm²": {"r²SCAN+rVV10": -6.1, "r²SCAN": -6.3, "PBEsol": -6.4, "LDA": -6.2, "methods_agree_on_the_sign": "yes"}}, "r²SCAN+rVV10_structure_at_the_top_by_the_layered_hexagonal_structure": {"cell_A": [[10.456, 0.0, 0.0], [0.0, 12.074, 0.0], [0.0, 0.0, 8.772]], "fractional_positions": {"Al": "0.9998 0.9959 0.9720; 0.1633 0.2358 0.9907; 0.0043 0.1511 0.2255; 0.1701 0.4038 0.2183; 0.9999 0.9940 0.4687; 0.1656 0.2389 0.4516; 0.0013 0.1437 0.7167; 0.0019 0.4846 0.9918; 0.1646 0.9223 0.2252; 0.0033 0.4884 0.4536; 0.1654 0.7559 0.4797; 0.9867 0.6717 0.7166; 0.1603 0.9176 0.7149; 0.3378 0.1690 0.2207; 0.4988 0.4132 0.2249; 0.5085 0.2484 0.4656; 0.3350 0.5000 0.9802; 0.4994 0.7644 0.9645; 0.4997 0.9283 0.2220; 0.4958 0.7680 0.4734; 0.5016 0.9247 0.7173; 0.8493 0.2280 0.9794; 0.6709 0.1612 0.2305; 0.6671 0.0018 0.4679; 0.8469 0.2241 0.4635; 0.6733 0.1554 0.7116; 0.8286 0.7666 0.9532; 0.8322 0.9304 0.2287; 0.6338 0.5265 0.4667; 0.8247 0.7667 0.4837; 0.6604 0.6918 0.7051; 0.8330 0.9254 0.7106", "La": "0.1519 0.4042 0.7244; 0.9907 0.6737 0.2237; 0.8144 0.4005 0.7127; 0.6836 0.5154 0.9683", "Sc": "0.1593 0.7531 0.9581; 0.3260 0.9997 0.9725; 0.5097 0.2490 0.9767; 0.3305 0.0004 0.4677; 0.3359 0.1649 0.7190; 0.4968 0.4187 0.7130; 0.3386 0.6763 0.2182; 0.3283 0.5004 0.4578; 0.3391 0.6747 0.7188; 0.6714 0.9988 0.9723; 0.8341 0.3925 0.2355; 0.6592 0.6909 0.2303", "N": "0.0010 0.9932 0.2307; 0.1677 0.2382 0.2224; 0.0115 0.1520 0.4665; 0.1612 0.4023 0.4523; 0.9991 0.9899 0.7226; 0.1539 0.2150 0.7334; 0.0062 0.1522 0.9887; 0.1701 0.4099 0.0000; 0.0088 0.4808 0.2238; 0.1795 0.7700 0.2342; 0.9971 0.6653 0.4962; 0.1554 0.9139 0.4771; 0.9820 0.5190 0.7370; 0.1553 0.7579 0.7183; 0.9747 0.6686 0.9548; 0.1536 0.9202 0.9760; 0.3308 0.0061 0.2270; 0.5076 0.2480 0.2346; 0.3373 0.1785 0.4683; 0.5012 0.4118 0.4670; 0.3310 0.9903 0.7236; 0.5226 0.2444 0.7205; 0.3304 0.1732 0.9854; 0.4908 0.4197 0.9866; 0.3341 0.4922 0.2200; 0.4942 0.7753 0.2301; 0.3355 0.6804 0.4770; 0.5085 0.9242 0.4742; 0.3366 0.5063 0.7338; 0.5063 0.7705 0.7205; 0.3456 0.6680 0.9752; 0.4965 0.9179 0.9784; 0.6648 0.0031 0.2328; 0.8394 0.2186 0.2370; 0.6695 0.1629 0.4714; 0.8700 0.3840 0.4667; 0.6651 0.9984 0.7192; 0.8411 0.2072 0.7213; 0.6840 0.1685 0.9834; 0.8657 0.3833 0.9925; 0.6593 0.5044 0.2531; 0.8157 0.7811 0.2407; 0.6568 0.6883 0.4766; 0.8319 0.9289 0.4789; 0.6422 0.5352 0.6921; 0.8261 0.7649 0.7087; 0.6653 0.7046 0.9679; 0.8455 0.9189 0.9747"}}, "run_times": ["one route's r²SCAN+rVV10 relaxations and elastic bands in our DFT code, with starts and steps from PET-MAD (96 atoms): 1,213 s on 8 vCPUs (AMD EPYC).", "a search for paths with PET-MAD, and its r²SCAN+rVV10 saddles in our DFT code, 2 runs (96 atoms): 3,676 to 6,198 s each on 16 vCPUs (AMD EPYC).", "r²SCAN+rVV10 single points in our DFT code, with a search for lower electronic states and Bader charges (96 atoms): 516 s on 16 vCPUs (AMD EPYC).", "the phases, bands and saddle relaxed again in r²SCAN, in our DFT code, with steps from PET-MAD (96 atoms): 757 s on 8 vCPUs (AMD EPYC).", "r²SCAN single points in our DFT code, with a search for lower electronic states (96 atoms): 205 s on 16 vCPUs (AMD EPYC).", "the phases, bands and saddle relaxed again in PBEsol, in our DFT code, with steps from PET-MAD (96 atoms): 814 s on 8 vCPUs (AMD EPYC).", "PBEsol single points in our DFT code, with a search for lower electronic states (96 atoms): 64 s on 16 vCPUs (AMD EPYC).", "the phases, bands and saddle relaxed again in LDA, in our DFT code, with steps from PET-MAD (96 atoms): 975 s on 8 vCPUs (AMD EPYC).", "LDA single points in our DFT code, with a search for lower electronic states (96 atoms): 66 s on 16 vCPUs (AMD EPYC).", "HSE06 single points in our DFT code, with a search for lower electronic states (96 atoms): 47 s on one H200.", "r²SCAN+rVV10 single points in our DFT code, with a search for lower electronic states and Berry phases (96 atoms): 333 s on 16 vCPUs (AMD EPYC).", "r²SCAN single points in our DFT code, with a search for lower electronic states and Berry phases (96 atoms): 302 s on 16 vCPUs (AMD EPYC).", "PBEsol single points in our DFT code, with a search for lower electronic states and Berry phases (96 atoms): 108 s on 16 vCPUs (AMD EPYC).", "LDA single points in our DFT code, with a search for lower electronic states and Berry phases (96 atoms): 69 s on 16 vCPUs (AMD EPYC)."]}